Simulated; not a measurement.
{"formula": "SrLa3MgAlO8", "space_group": "Amm2", "property": "surface energy and band edges", "of": {"face": "(1 1 0)", "termination": "SrLa3MgAlO8, with SrLa3MgAlO8 at 1.91 Å beneath it as cut"}, "method": {"name": "r²SCAN on a slab, with HSE06 for the band edges that are marked so", "program": "dft", "known_error": "In our tests on ten faces, ionisation energies were on average 0.4 eV off in HSE06 and 0.8 in r²SCAN, and up to 1.1 and 1.7 too low (MgO), and seven faces' affinities 0.3 and 0.4 eV off on average, and up to 0.9 and 1.2; the surface energy is untested."}, "notes": ["The band edges are the crystal's own, and leave out the face's states in the gap.", "The cut breaks 18.7 La–O (2.58 to 2.75 Å), 6.2 Sr–O (2.65 to 2.73 Å), 2.1 Al–O (1.85 Å) and 2.1 Mg–O (1.98 Å) bonds per nm², for the two new faces together.", "The slab is bare and stoichiometric. A learned potential (PET-OMat) chose its cut and starting positions, from which r²SCAN relaxed it, with its middle held. A reconstruction may have been missed.", "The remaining notes are on the crystal's structure and ground state.", "The gap in r²SCAN is typically 20 to 30% too narrow, by our tests."], "values": {"surface_energy_J_per_m2": 1.22, "ionisation_energy_eV": 4.45, "electron_affinity_eV": 1.25, "ionisation_energy_hse06_eV": 5.08, "electron_affinity_hse06_eV": 0.9, "gap_at_face_eV": 3.08, "filled_surface_states_above_valence_top_eV": 0.12, "tensile_surface_stress_averaged_over_directions_N_per_m": 0.6, "outer_atoms_move_out_from_slab_middle_A": {"O": {"least": -0.44, "greatest": 0.2}, "La": {"least": -0.21, "greatest": -0.06}, "Al": -0.09, "Sr": -0.15, "Mg": 0.08}}, "structure": {"cell": {"a": 5.396, "b": 5.415, "c": 12.601}, "sites": [["Sr", "2a", 0, 0, 0], ["La", "2a", 0, 0, 0.2799], ["La", "2b", 0.5, 0, 0.5041], ["La", "2b", 0.5, 0, 0.7825], ["Mg", "2b", 0.5, 0, 0.1374], ["Al", "2a", 0, 0, 0.6434], ["O", "2a", 0, 0, 0.4734], ["O", "2a", 0, 0, 0.8037], ["O", "2b", 0.5, 0, 0.3171], ["O", "2b", 0.5, 0, 0.968], ["O", "8f", 0.2435, 0.2397, 0.6443]], "relaxed_in": "r²SCAN", "starting_structure": "a calculated one from the Materials Project", "slab": {"atoms": 126, "thickness_A": 17.2, "surface_cell": {"a": 7.64, "b": 12.6, "gamma": 90.0}}}, "ground_state": {"method": "r²SCAN", "program": "dft", "energy_above_hull_meV_per_atom": 5, "magnetic_order": "none"}, "run_times": {"this_property": ["The learned potential PET-OMat, first guess at the structure, which DFT may not use (14 atoms): 14 s on 4 vCPUs (AMD EPYC).", "The learned potential PET-OMat, screening and relaxations of candidate slabs, 5 runs (at most 128 atoms): from 75 s (1 face) to 9.3 min (14 faces) on 16 vCPUs, summing to 17 min.", "r²SCAN single point, 9 runs: from 17 s (14 atoms, 4×4×4 k-mesh) to 4.0 min (84 atoms, 6 k-points, cell with vacuum) on 4 vCPUs (Intel Xeon), summing to 8.2 min.", "r²SCAN single point, 18 runs: from 23 s (84 atoms, 2 k-points, cell with vacuum) to 9.6 min (140 atoms, 48 k-points, cell with vacuum) on 16 vCPUs (Intel Xeon), summing to 42 min.", "r²SCAN relaxation in a fixed cell, 4 runs (cell with vacuum): from 18 s (28 atoms, 9 k-points, 7 steps) to 4.1 min (126 atoms, 6 k-points, 6 steps) on 16 vCPUs, summing to 5.8 min.", "r²SCAN single point with band energies, 2 runs (cell with vacuum): 80 s (42 atoms, 12 k-points, bands at 29 k-points) and 4.9 min (126 atoms, 6 k-points, bands at 14 k-points) on 16 vCPUs (Intel Xeon).", "r²SCAN single point with band energies (14 atoms, 36 k-points, bands at 1 k-point): 12 s on 4 vCPUs (Intel Xeon).", "HSE06 single point with band energies (14 atoms, 36 k-points, bands at 1 k-point): 19 s on 16 vCPUs (Intel Xeon).", "HSE06 single point, 2 runs (cell with vacuum): 62 s (28 atoms, 6 k-points) and 2.5 min (84 atoms, 2 k-points) on 16 vCPUs (Intel Xeon).", "Together these used 21 vCPU-hours.", "These runs were for 7 cuts of its faces together."]}}